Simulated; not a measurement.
{"film": "amorphous In–Ga oxide (In:Ga = 1:2)", "defect": "one H in an oxygen vacancy", "method": "Plane-wave PAW DFT in VASP 6.6.1, with the potentials In_d, Ga_d_GW, Zn, O and H, at 450 eV, in a periodic amorphous cell of about 72 metal atoms, made self-consistent at the one k-point (¼, ¼, ¼). Each run begins with a rough one in PBEsol, which in a charged cell gives a BRMIX warning, as it starts from neutral atoms. Every run is a single point at a structure that r²SCAN relaxed in our DFT code, in a cell that a learned potential had quenched. A defect's structure is a minimum from a search about one site. It needn't be the lowest there, nor its charge the stable one. The cell has one defect for about 100 O, and a uniform background cancels any charge. Its O are matched to the perfect film's by the least movement, which also names any vacant site, and a distance from the defect is from the nearest of that site and its H. r²SCAN and LAK are meta-GGAs, and HSE06 is a screened hybrid. A shift is a core electron's binding energy, as XPS sees it, less its element's mean in the perfect cell. An initial-state shift has no hole, and is that of the depth of r²SCAN's 1s level, for the metals too. A shift with the hole comes from the cost in total energy of taking an electron from one atom's O 1s, In 3d, Ga 2p or Zn 2p shell and out of the cell, while the valence electrons relax, without spin, and the atoms and the other core electrons are held. That cost less the 1s level's depth is set against its mean over eight O, or two atoms of that metal, drawn at random from the perfect cell, and the difference is added to the initial-state shift. A defect's cell is aligned with the perfect one on the levels of the half of the atoms that lie furthest from the defect. The atoms described are any hydroxyl's O, the nearest metal to any H on metal and, where electrons are trapped, the nearby metal or pair of metals whose spheres gain most s electrons in r²SCAN. Beside an H, those must also match the metals that hold the electrons in our DFT code. If that leaves no O or no metal, the most changed one is added, which is that within 4 Å whose 1s level the defect moves most, up or down. In, Ga and Zn count as bonded to O within 2.65, 2.35 and 2.5 Å, and to H within 2.45, 2.2 and 2.25, and H to O within 1.3.", "film's_making": "The film is modelled by 8 cubic, periodic and stoichiometric cells of 180 atoms, with no surface and no hydrogen of their own. A learned potential cooled each from a melt, at 10 K/ps from 1,900 to 700 K, at no pressure. r²SCAN relaxed the cells to zero pressure, though a cube keeps a shear stress of about 1 GPa, and aged them: it put a vacancy (neutral, and +2) or a proton at each O, or a hydride beside each metal atom, relaxed, undid that and relaxed again, and kept any form that was over 0.04 eV lower with no O–O or metal–metal bond. A wider search can still find lower ones. A sputtered or ALD film isn't made so, and its structure may differ.", "known_errors": "An initial-state shift can have the wrong sign beside a defect: in our first 450 or so defects, r²SCAN's hole added 0.4 to 1.0 eV at a hydroxyl, and took 0.3 to 1.0 eV from a metal with trapped electrons, 0.2 ± 0.1 from a hydride's metal and 0.1 ± 0.2 from an O beside a vacancy. Beside a charged defect that was alone, with no free carriers, the shifts would be roughly 0.2 eV higher for each positive charge and lower for each negative one, which can be 100% of them, and that isn't added. The few drawn atoms leave the zero of the shifts with a hole unsure by about 0.04 eV, or 8% of a shift of 0.5 eV. In five defects' cells, a cutoff of 600 eV or four k-points moved r²SCAN's shifts by at most 0.01 eV, or 2% of their mean size. Between gases, such shifts were within about 5% of those of PySCF with all electrons, though each metal had only two or three gases. No larger cell was tried, and no second code has repeated a film.", "lab_check": "Against hydroxyls' measured O 1s shifts in eight crystalline hydroxides and oxyhydroxides, r²SCAN's were 14% (0.16 eV) off on average, mostly too small, which passes our bar of 25%. LAK's and HSE06's were 12% off. In amorphous InGaZnO₄, ZnGa₂O₄ and ZnAl₂O₄, seven separations of O 1s from a metal's line, less the same in that metal's own oxide, were 92% (0.23 eV) off in r²SCAN, which misses that bar, though the sources themselves scatter by 0.1 to 0.3 eV. The shifts of metal–metal bonds in GaSe and InSe had the right sign and were 33% too small, but are too few for a test. No shift at a vacancy or a hydride was checked.", "series": "XPS shifts: single H atoms in oxygen vacancies in amorphous In–Ga oxide (In:Ga = 1:2)", "cell": {"name": "cell 8, site 72", "atoms_with_no_defect": "In24 Ga48 O108", "side_Å": 13.18, "film's_density_g/cm³": 5.82}, "charge": "+1", "hydrogen_is": "H on metal", "metals_about_the_vacant_site_in_the_perfect_film": "InGa2", "atoms_within_4_Å_of_the_defect_or_described_below,_by_their_numbers_in_this_cell,_xyz_in_Å": "the vacant site: -0.27 -0.06 0.74; H 179: 0.00 0.00 0.00; Ga 42: -0.18 -1.57 -0.42; In 5: 0.05 1.96 0.06; O 165: -0.11 1.55 2.12; Ga 69: -1.23 0.27 2.84; O 117: -2.14 -1.21 -0.65; O 175: 1.56 -1.99 0.37; O 80: 0.21 -1.81 -2.21; O 89: -2.00 1.98 -0.59; O 140: 0.59 2.00 -2.00; Ga 25: -2.47 0.41 -1.45; O 163: -1.69 -1.57 2.90; O 167: -0.59 -3.28 0.40; O 162: 2.03 2.64 0.52; O 120: -2.87 1.02 2.58; Ga 53: 3.21 -1.27 -0.09; O 75: -1.63 0.41 -3.11; O 148: 2.98 -0.64 -1.82; Ga 40: -1.84 -3.17 1.96; O 118: 3.54 0.10 1.16; O 159: -0.42 0.11 4.54; Ga 38: 1.99 -1.81 -2.83; Ga 32: 1.36 -3.62 1.26; Ga 34: -0.69 2.00 -3.36", "atoms": [{"line": "O 1s of atom 120", "is": "the most changed O within 4 Å", "neighbours_(and_how_many_O_each_metal_has)": "Ga at 1.82 Å (4 O), Ga at 1.83 Å (4 O), In at 2.32 Å (5 O)", "from_the_defect_Å": 3.37, "in_the_perfect_film": "Ga at 1.81 Å (4 O), Ga at 1.86 Å (5 O), In at 2.28 Å (6 O)", "moved_from_there_Å": 0.16, "initial-state_shift_in_r²SCAN_eV": 0.14, "of_which_the_change_from_the_perfect_film_eV": 0.45, "shift_with_the_hole_eV": {"r²SCAN": 0.11, "LAK": 0.14, "HSE06": 0.12}}, {"line": "Ga 2p of atom 42", "is": "the nearest metal to an H on metal", "neighbours": "O at 1.84, 1.94, 1.95 and 2.01 Å; H at 1.64 Å; nearest metal Ga at 3.06 Å", "from_the_defect_Å": 1.64, "in_the_perfect_film": "O at 1.85, 1.87, 1.93, 1.96 and 2.04 Å; nearest metal Ga at 3.05 Å", "moved_from_there_Å": 0.13, "initial-state_shift_in_r²SCAN_eV": 0.6, "of_which_the_change_from_the_perfect_film_eV": 0.38, "shift_with_the_hole_eV": {"r²SCAN": 0.41, "LAK": 0.46, "HSE06": 0.44}}], "other_atoms_within_4_Å": {"columns": "the atom (and its neighbours), its distance from the defect in Å, its initial-state shift in r²SCAN, and the change in that from the perfect film, in eV", "rows": ["In 5 (4 O and 1 H, was 5 O) 1.96 0.84 0.43", "O 165 (InGa2, was In2Ga2) 2.13 0.14 0.23", "Ga 69 (4 O, was 5 O) 2.33 0.40 0.48", "O 117 (Ga3) 2.54 0.59 0.19", "O 175 (Ga3) 2.55 0.23 0.18", "O 80 (InGa2) 2.86 0.31 0.04", "O 89 (In2Ga) 2.88 0.54 0.23", "O 140 (In2Ga) 2.89 0.61 -0.06", "Ga 25 (4 O) 2.90 0.26 0.07", "O 163 (InGa2) 3.00 0.28 0.43", "O 167 (Ga4) 3.25 1.01 0.09", "O 162 (InGa2) 3.37 0.56 0.10", "Ga 53 (4 O) 3.45 0.40 0.04", "O 75 (InGa2) 3.53 0.60 0.03", "O 148 (Ga3) 3.55 0.53 0.06", "Ga 40 (4 O) 3.69 0.09 0.17", "O 118 (Ga3) 3.72 0.83 0.01", "O 159 (InGa3, was InGa2) 3.81 0.42 0.36", "Ga 38 (4 O) 3.91 0.24 0.03", "Ga 32 (5 O) 3.94 0.17 0.05", "Ga 34 (4 O) 3.97 0.40 -0.07"]}, "initial-state_shifts_in_r²SCAN_of_the_cell's_107_O": {"mean_change_from_the_perfect_film_of_the_14_within_4_Å_eV": 0.17, "greatest_eV": {"here": 1.01, "at_the_same_sites_in_the_perfect_film": 0.97}, "number_over_+0.8_eV": {"here": 3, "at_the_same_sites_in_the_perfect_film": 3}}, "rough_addition_to_the_shifts_beside_the_defect_if_it_were_alone,_with_no_background_or_free_carriers,_as_a_point_charge_in_the_film's_calculated_static_permittivity_eV": 0.2, "mean_seconds_for_one_hole_on_16_vCPUs,_with_the_last_two_starting_from_r²SCAN's_orbitals": {"the start in PBEsol": 254, "r²SCAN": 424, "LAK": 596, "HSE06": 2974}, "run_times": ["r²SCAN ground state, with core levels and field gradients, in VASP, 2 runs (180 atoms): 664 to 852 s each on 16 vCPUs (AMD EPYC, Intel Xeon).", "single points with a core hole in r²SCAN, then LAK, then HSE06, in VASP, 2 runs (180 atoms): 3,792 to 4,711 s each on 16 vCPUs (AMD EPYC, Intel Xeon).", "LAK ground state, with core levels and field gradients, in VASP (180 atoms): 1,000 s on 16 vCPUs (Intel Xeon).", "HSE06 ground state, with core levels and field gradients, in VASP (180 atoms): 4,347 s on 16 vCPUs (AMD EPYC)."]}